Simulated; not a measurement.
{"formula": "Mn3Pd5", "space_group": "Cmmm", "property": "surface energy and work function", "of": {"face": "(1 1 0)", "termination": "half a plane of MnPd, with Pd at 1.26 Å beneath it as cut"}, "method": {"name": "r²SCAN on a slab", "program": "dft", "known_error": "In our r²SCAN tests on four faces of Fe and Ni, work functions were 0.25 to 1.0 eV too low, and Fe's mean surface energy matched measurement; other magnets' are untested."}, "notes": ["The slab was started in the crystal's magnetic order, and no other was tried at the face.", "The surface stress is rough: in our test on one face of a metal, it went from 0.8 to 1.9 N/m with the mesh and the thickness.", "The moments are sizes, for each element's outermost atoms, however deep those lie. Each is within a sphere whose radius is about 0.4 of its atom's shortest bond, so a change in that bond at the face changes the value by that alone.", "The cut leaves half of one plane on each side, and a face that ends in a whole plane can have very different values.", "The cut breaks 32.1 Mn–Pd (2.64 to 2.74 Å), 13.7 Pd–Pd (2.72 to 2.83 Å) and 9.2 Mn–Mn (2.92 Å) bonds per nm², for the two new faces together.", "The slab is bare and stoichiometric. A learned potential (PET-OMat) chose its cut and starting positions, from which r²SCAN relaxed it. A reconstruction may have been missed, and no other thickness was tried.", "The remaining notes are on the crystal's structure and ground state.", "r²SCAN can give a metal moments that are too large, or that the real one lacks, and can choose the wrong order.", "r²SCAN's large moments on Mn made several metals' volumes over 5% too large in our tests."], "values": {"surface_energy_J_per_m2": 1.81, "work_function_eV": 4.19, "tensile_surface_stress_averaged_over_directions_N_per_m": 1.2, "outer_atoms_move_out_from_slab_middle_A": {"Pd": -0.12, "Mn": -0.16}, "moment_within_spheres_of_topmost_atoms_μB": {"Mn": 4.26}, "their_moment_within_spheres_in_the_crystal_μB": {"Mn": 4.15}}, "structure": {"cell": {"a": 7.435, "b": 7.968, "c": 4.006}, "sites": [["Mn", "2a", 0, 0, 0], ["Mn", "4j", 0, 0.2668, 0.5], ["Pd", "2b", 0.5, 0, 0], ["Pd", "4e", 0.25, 0.25, 0], ["Pd", "4h", 0.2322, 0, 0.5]], "relaxed_in": "r²SCAN", "starting_structure": "a calculated one from the Materials Project", "slab": {"atoms": 32, "thickness_A": 10.9, "surface_cell": {"a": 5.45, "b": 8.01, "gamma": 90.0}}}, "ground_state": {"method": "r²SCAN", "program": "dft", "energy_above_hull_meV_per_atom": 2, "magnetic_order": "ferrimagnetic"}, "notes_on_the_results": {"notes": ["Another cut of this face gives 1.78 J/m², as the mean of its two sides."]}, "run_times": {"this_property": ["The learned potential PET-OMat, first guess at the structure, which DFT may not use (8 atoms): 9 s on 4 vCPUs (AMD EPYC).", "The learned potential PET-OMat, screening and relaxations of candidate slabs, 3 runs (at most 96 atoms): from 29 s (1 face) to 3.1 min (12 faces) on 16 vCPUs, summing to 4.0 min.", "r²SCAN relaxation in a fixed cell, 4 runs (spin-polarised, cell with vacuum): from 1.9 min (16 atoms, 63 k-points, 3 steps) to 9.7 min (40 atoms, 28 k-points, 4 steps) on 16 vCPUs, summing to 24 min.", "r²SCAN single point, 8 runs (spin-polarised): from 56 s (8 atoms, 1,700 k-points) to 13 min (40 atoms, 60 k-points, cell with vacuum) on 16 vCPUs, summing to 32 min.", "Together these used 16 vCPU-hours.", "These runs were for 4 cuts of its faces together."]}}